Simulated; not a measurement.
{"material": "amorphous SiO₂/largely crystalline HfO₂ with an oxide layer of 50% Dy and 50% Ra, at 3.6×10¹⁴ cations/cm²", "family": "thinner and thicker dipole layers between amorphous silica and largely crystalline hafnia", "design": {"dopant": "Ra", "codopant": "Dy", "share": 50, "cations": 4}, "added_cations_1e14_per_cm2": {"Dy": 1.81, "Ra": 1.81}, "method": "Learned potentials made this structure. NEP89 quenched the two films, and PET-MAD relaxed them, and then, with every mass set to 25 u, melted the middle of the stack at 5000 K, held it at 3200 K for 4.5 ps, cooled it to 1400 K in 9 ps and then to 100 K, and relaxed it. r²SCAN in our DFT code at 500 eV (PAW, Γ point, dipole correction) then relaxed it for up to 12 steps, towards 0.12 eV/Å. Atoms tagged 0 stayed where the potentials put them, and those tagged 2 moved as one body. The undoped stacks' and crystalline oxides' values were calculated beforehand in our DFT code, with the same PAW files. A threshold shift is the vacuum step of a blank, which is the same stack with a layer of HfO₂, less this stack's. The learned potential is poor for open 4f shells, so it melted Y in place of Dy, and only the DFT relaxation tells the two apart. There Dy is trivalent, with its 4f electrons held in the core, so their levels are left out of the gap. The blank's layer has as many cations as this one. What HSE06 adds to the blank is taken from a blank with eight. No cell was tested for whether bonds still join the silica to the hafnia.", "check_against_measurements": "At this dose the method failed its check. With La, Al and Y, mean shifts from the blank were 0.165 V off, where predicting no shift gives 0.166, though the three came out in the measured order. From the stack with no layer, which wasn't the check's zero, they were 0.05 V off. The measured values were interpolated or scaled from other doses, and the other elements and quantities are unchecked at this one. Measured with Dy alone, in other stacks: about −0.25 V from a 1 nm cap, of which an unknown share reached the interface (Van Elshocht et al., Journal of Vacuum Science and Technology B 27, 209, 2009). No measured shift was compared for Ra.", "limits": "There is no silicon channel, gate metal or fixed charge, and the layer was put at the interface by hand. The potentials have no explicit long-range electrostatics. PET-MAD's energies favour large dipoles more than r²SCAN's do, so it probably exaggerates differences between layers. The slab's free faces can set its gap. The melt's height is fixed by an assumed volume for each oxide, which the added thickness mostly repeats.", "note": "This is one small glass. Its step scatters from glass to glass by 0.6 to 1.2 V, depending on the layer, so only the mean of many is a prediction. A state's shares are as our DFT code divides it among the atoms, and another division would give other shares.", "caution": "Some of these results are doubtful; see the notes after them.", "zero_of_the_shifts": "The blank only adds HfO₂ to HfO₂, which should shift nothing, yet its vacuum step lies 0.21 ± 0.05 V from that of the stack with no layer, for an unknown cause. So the zero of these shifts is unsure by about that much, and those from the blank were mostly more negative than the measured ones.", "threshold_shift_of_all_cells_V": {"mean": -0.518, "standard_error": 0.079, "cells": 128, "mean_from_the_stack_with_no_layer": -0.305}, "r2SCAN": {"vacuum_step_hafnia_less_silica_eV": -0.229, "slab_gap_eV": 3.598, "highest_filled_state_shares": {"Si": 0.0, "O": 0.94, "Hf": 0.06, "Ra": 0.0, "Dy": 0.0}, "lowest_empty_state_shares": {"Si": 0.01, "O": 0.53, "Hf": 0.44, "Ra": 0.01, "Dy": 0.0}, "threshold_shift_V": -1.94, "largest_force_left_eV_per_angstrom": 0.054, "dopants": {"Dy": {"effective_coordination_number": 5.03, "oxygen_bond_angstrom": 2.229, "share_of_its_oxygens_on_Si": 0.6, "share_of_its_oxygens_on_Hf": 0.5}, "Ra": {"effective_coordination_number": 6.74, "oxygen_bond_angstrom": 2.866, "share_of_its_oxygens_on_Si": 0.33, "share_of_its_oxygens_on_Hf": 0.73}}, "Si_O_Si_bridges": 43, "oxygens_on_one_Si": 10, "O_O_bonds": 0}, "structure_from_the_learned_potentials": {"cell_angstrom": [10.5, 10.5, 29.0], "elements": "Si Si O O Si O Si O Si Si O O O O O O Si O O Si O O Si O O O O O Si O O O O Si O O Si Si O O Si O Si Si O O Si Si O O O O O O Si O O O O O O O Si O O Si O Si Si O O Si O O O O O O Hf O Hf O O O Hf O O O O O O O Hf O O Hf O O O Hf O Hf Hf Hf Hf O Hf O Hf Hf O Hf O O O O O Hf O O Hf Hf O O Hf Hf O O O O O O O O O Hf Hf O O O Hf O Hf Hf Ra O Ra O O Dy O Dy O", "tags": "010100001110000111011110010011111110011000011100010101100011100111101110222111122111211111221222111121221221211221212112212121111211122211211112111111111", "positions_angstrom": [[4.026, 0.804, 6.451], [9.138, 5.996, 11.199], [7.85, 9.579, 5.605], [7.868, 6.224, 10.231], [6.425, 9.243, 6.363], [7.815, 1.216, 8.819], [9.622, 6.257, 6.28], [5.628, 2.714, 9.098], [3.776, 9.421, 11.7], [3.257, 1.838, 10.991], [1.901, 6.102, 9.298], [0.784, 2.546, 5.76], [5.471, 4.987, 5.811], [0.204, 5.222, 5.58], [9.85, 6.064, 7.899], [4.084, 0.361, 10.93], [7.148, 2.487, 9.594], [1.766, 9.75, 9.623], [6.724, 6.075, 7.872], [7.015, 5.332, 9.245], [10.268, 5.203, 10.262], [3.834, 3.325, 10.642], [2.443, 5.322, 13.49], [9.876, 7.841, 5.933], [8.093, 5.905, 5.771], [2.211, 9.631, 12.22], [2.8, 4.302, 5.699], [1.184, 4.244, 7.773], [8.006, 8.701, 11.626], [7.121, 2.455, 11.229], [1.01, 7.736, 11.054], [2.116, 1.778, 9.836], [9.108, 7.327, 15.723], [4.654, 3.945, 9.394], [5.533, 5.19, 9.943], [3.598, 0.368, 7.984], [8.024, 10.09, 8.728], [2.299, 6.808, 10.707], [6.541, 8.17, 11.828], [4.524, 2.376, 6.295], [1.084, 0.961, 6.063], [5.212, 10.276, 5.979], [9.383, 9.387, 6.175], [9.814, 0.003, 13.027], [9.001, 4.948, 12.406], [2.642, 1.963, 12.467], [1.238, 4.073, 6.161], [2.177, 0.593, 8.773], [4.113, 4.438, 7.952], [5.182, 2.192, 13.078], [6.049, 7.687, 5.964], [3.621, 7.896, 10.899], [2.629, 0.649, 5.583], [8.184, 9.45, 10.187], [6.453, 3.136, 12.61], [6.734, 9.429, 7.965], [9.28, 9.691, 7.78], [1.032, 0.646, 7.651], [7.814, 3.901, 9.094], [0.894, 5.016, 13.958], [4.433, 9.15, 13.126], [10.432, 10.447, 5.482], [4.257, 4.004, 6.395], [7.575, 2.864, 13.777], [9.151, 7.518, 11.821], [1.113, 9.345, 11.03], [10.385, 10.22, 11.518], [0.467, 5.274, 8.793], [3.663, 2.408, 13.681], [8.309, 9.857, 12.84], [3.481, 1.425, 14.909], [6.55, 6.152, 6.278], [5.501, 9.834, 22.706], [7.967, 8.415, 21.364], [2.952, 9.957, 22.819], [1.67, 9.754, 16.487], [4.014, 8.866, 16.028], [0.026, 1.093, 20.672], [6.064, 4.666, 18.725], [10.474, 9.985, 22.862], [9.803, 1.411, 22.51], [1.142, 7.484, 15.676], [7.249, 6.356, 19.284], [1.577, 4.807, 16.928], [9.57, 4.748, 22.377], [9.516, 3.861, 15.52], [9.695, 0.363, 16.964], [6.463, 7.999, 17.062], [6.684, 1.69, 16.814], [0.192, 4.645, 20.759], [3.063, 6.615, 22.747], [7.991, 4.563, 21.193], [9.434, 3.458, 13.598], [0.566, 3.074, 22.656], [8.436, 6.44, 22.837], [6.723, 10.019, 21.136], [3.173, 6.633, 14.115], [4.716, 5.294, 17.282], [4.568, 3.191, 18.677], [2.956, 9.201, 17.984], [5.531, 1.358, 20.901], [8.095, 3.099, 17.003], [4.206, 8.297, 22.258], [1.896, 3.07, 21.13], [0.129, 5.809, 15.775], [2.719, 8.324, 20.844], [1.608, 10.02, 21.213], [5.873, 6.981, 14.607], [4.258, 1.111, 22.51], [9.538, 10.47, 18.872], [1.405, 6.166, 19.161], [9.628, 8.09, 22.414], [0.376, 6.5, 22.718], [5.446, 8.449, 20.621], [2.796, 4.862, 20.903], [7.306, 4.928, 17.058], [5.784, 1.801, 23.518], [2.972, 5.197, 18.348], [9.367, 8.588, 18.086], [8.654, 3.02, 23.218], [6.932, 6.389, 21.32], [0.138, 4.466, 18.781], [8.042, 0.93, 21.788], [1.837, 3.384, 19.052], [4.326, 4.998, 22.412], [10.271, 8.995, 16.155], [0.066, 9.69, 14.227], [7.184, 3.052, 18.921], [1.363, 10.0, 19.079], [3.482, 3.075, 22.581], [0.226, 8.265, 20.851], [5.365, 5.102, 20.638], [3.43, 7.25, 18.023], [5.554, 6.827, 22.694], [2.736, 1.206, 20.989], [1.689, 6.524, 21.149], [4.933, 7.085, 16.27], [7.546, 0.167, 19.229], [6.014, 4.353, 23.198], [9.717, 2.806, 18.138], [5.698, 1.522, 18.665], [4.285, 0.161, 18.214], [8.09, 7.029, 17.576], [6.843, 2.868, 22.279], [6.223, 10.227, 14.989], [6.016, 4.643, 12.523], [1.685, 1.91, 16.674], [9.706, 5.72, 17.602], [2.575, 5.667, 11.857], [5.278, 6.652, 12.643], [9.989, 1.574, 13.329], [2.508, 8.851, 14.483], [3.307, 3.996, 13.914]]}, "structure_after_r2SCAN": {"cell_angstrom": [10.5, 10.5, 29.0], "elements": "Si Si O O Si O Si O Si Si O O O O O O Si O O Si O O Si O O O O O Si O O O O Si O O Si Si O O Si O Si Si O O Si Si O O O O O O Si O O O O O O O Si O O Si O Si Si O O Si O O O O O O Hf O Hf O O O Hf O O O O O O O Hf O O Hf O O O Hf O Hf Hf Hf Hf O Hf O Hf Hf O Hf O O O O O Hf O O Hf Hf O O Hf Hf O O O O O O O O O Hf Hf O O O Hf O Hf Hf Ra O Ra O O Dy O Dy O", "tags": "010100001110000111011110010011111110011000011100010101100011100111101110222111122111211111221222111121221221211221212112212121111211122211211112111111111", "positions_angstrom": [[4.026, 0.804, 6.451], [9.165, 6.008, 11.203], [7.85, 9.579, 5.605], [7.907, 6.224, 10.216], [6.425, 9.243, 6.363], [7.815, 1.216, 8.819], [9.622, 6.257, 6.28], [5.628, 2.714, 9.098], [3.812, 9.428, 11.656], [3.265, 1.847, 10.981], [1.872, 6.175, 9.208], [0.784, 2.546, 5.76], [5.471, 4.987, 5.811], [0.204, 5.222, 5.58], [9.85, 6.064, 7.899], [4.103, 0.385, 10.897], [7.161, 2.503, 9.572], [1.789, 9.742, 9.6], [6.724, 6.075, 7.872], [7.034, 5.339, 9.245], [10.287, 5.198, 10.26], [3.814, 3.339, 10.61], [2.442, 5.414, 13.336], [9.876, 7.841, 5.933], [8.093, 5.905, 5.771], [2.26, 9.649, 12.199], [2.8, 4.302, 5.699], [1.184, 4.244, 7.773], [8.05, 8.729, 11.643], [7.181, 2.512, 11.203], [1.028, 7.76, 11.032], [2.102, 1.77, 9.844], [9.318, 7.414, 15.764], [4.665, 3.952, 9.391], [5.555, 5.184, 9.932], [3.598, 0.368, 7.984], [8.024, 10.09, 8.728], [2.307, 6.844, 10.628], [6.596, 8.179, 11.842], [4.524, 2.376, 6.295], [1.084, 0.961, 6.063], [5.212, 10.276, 5.979], [9.383, 9.387, 6.175], [9.875, 0.052, 13.004], [9.054, 4.964, 12.41], [2.689, 1.998, 12.47], [1.238, 4.073, 6.161], [2.177, 0.593, 8.773], [4.113, 4.438, 7.952], [5.23, 2.319, 12.98], [6.049, 7.687, 5.964], [3.631, 7.919, 10.839], [2.629, 0.649, 5.583], [8.203, 9.463, 10.187], [6.538, 3.238, 12.57], [6.734, 9.429, 7.965], [9.28, 9.691, 7.78], [1.032, 0.646, 7.651], [7.819, 3.908, 9.042], [0.943, 5.105, 13.923], [4.512, 9.189, 13.063], [10.432, 10.447, 5.482], [4.257, 4.004, 6.395], [7.629, 2.923, 13.755], [9.187, 7.535, 11.815], [1.151, 9.363, 11.026], [10.439, 10.268, 11.492], [0.467, 5.274, 8.793], [3.732, 2.551, 13.623], [8.372, 9.895, 12.832], [3.644, 1.635, 14.908], [6.55, 6.152, 6.278], [5.749, 10.025, 22.76], [8.215, 8.606, 21.418], [3.2, 10.148, 22.873], [1.834, 9.878, 16.448], [4.195, 9.039, 16.017], [0.282, 1.288, 20.736], [6.316, 4.824, 18.808], [10.722, 10.176, 22.916], [10.051, 1.602, 22.563], [1.321, 7.581, 15.694], [7.48, 6.552, 19.335], [1.79, 4.947, 16.959], [9.818, 4.939, 22.43], [9.646, 3.934, 15.547], [9.92, 0.512, 16.978], [6.811, 8.255, 17.052], [6.883, 1.857, 16.87], [0.437, 4.832, 20.811], [3.311, 6.806, 22.801], [8.239, 4.754, 21.246], [9.497, 3.511, 13.633], [0.815, 3.265, 22.71], [8.684, 6.632, 22.891], [6.971, 10.21, 21.19], [3.132, 6.783, 13.835], [4.981, 5.553, 17.44], [4.81, 3.36, 18.7], [3.125, 9.4, 17.948], [5.779, 1.55, 20.954], [8.322, 3.224, 17.101], [4.454, 8.488, 22.312], [2.144, 3.261, 21.184], [0.306, 5.912, 15.793], [2.967, 8.515, 20.897], [1.856, 10.212, 21.267], [5.852, 6.94, 14.712], [4.506, 1.302, 22.564], [9.797, 10.644, 18.89], [1.644, 6.33, 19.209], [9.876, 8.281, 22.468], [0.624, 6.691, 22.772], [5.678, 8.645, 20.673], [3.044, 5.053, 20.957], [7.545, 5.062, 17.145], [6.032, 1.992, 23.572], [3.18, 5.369, 18.376], [9.618, 8.748, 18.112], [8.902, 3.211, 23.272], [7.18, 6.58, 21.374], [0.37, 4.612, 18.844], [8.29, 1.122, 21.842], [2.084, 3.572, 19.117], [4.574, 5.189, 22.466], [10.453, 9.138, 16.153], [0.151, 9.757, 14.196], [7.411, 3.185, 19.006], [1.559, 10.203, 19.088], [3.73, 3.266, 22.635], [0.473, 8.448, 20.904], [5.621, 5.267, 20.709], [3.605, 7.466, 18.038], [5.803, 7.018, 22.748], [2.984, 1.397, 21.043], [1.938, 6.716, 21.203], [5.214, 7.352, 16.452], [7.803, 0.336, 19.291], [6.262, 4.544, 23.252], [9.96, 2.932, 18.23], [5.912, 1.682, 18.7], [4.453, 0.36, 18.216], [8.356, 7.19, 17.637], [7.091, 3.059, 22.332], [6.15, 10.65, 14.849], [6.141, 4.752, 12.475], [1.93, 2.052, 16.843], [9.939, 5.844, 17.647], [2.509, 5.624, 11.692], [5.319, 6.726, 12.735], [10.012, 1.632, 13.283], [2.654, 8.904, 14.479], [3.375, 4.141, 13.773]]}, "notes_on_the_results": {"known_limit": "Where our DFT code holds a lanthanide's 4f shell in the core, it uses pslibrary's PAW files with an added f projector. That projector was set by agreement with VASP, so a repeat in VASP isn't wholly independent. "}, "run_times": ["melt and quench of 2 cells with the learned potential PET-MAD, 64 runs (153 atoms): 2,595 to 5,361 s each on 4 vCPUs (AMD EPYC, Intel Xeon).", "r²SCAN relaxation in our DFT code, 128 runs (153 atoms): 208 to 2,687 s each on 16 vCPUs (AMD EPYC, Intel Xeon).", "HSE06 single point in our DFT code, 4 runs (153 atoms): 413 to 945 s each on 16 vCPUs (AMD EPYC, Intel Xeon)."]}